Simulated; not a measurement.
{"step": "Ir(CH2CHCH2)3* + O* → Ir(CH2CHCH2)2(CH2CCH2)* + OH*", "face": "Ir(111)", "about": "Part of a network of reactions for the thermal atomic layer deposition of Ir on itself. The slab was cut from the crystal at rev-vdW-DF2's lattice (a = 3.859 Å), and is 11.1 Å thick, with its lowest 67% of atoms held. In rev-vdW-DF2's tests of this slab with Cl, CO and an adatom, a finer k-mesh than the energies' moved an energy of adsorption by up to 0.02 eV (1.0%), a wider cell (where the site was the same) by 0.05 eV (2.3%), and more held layers by 0.06 eV (2.9%), where the percentages are of those energies' mean size.", "method": "Plane-wave PAW DFT in our DFT code. rev-vdW-DF2 made the structures and vibrations, from starts that learned potentials proposed, and r²SCAN+rVV10, optB88-vdW and RPBE are single points on those structures. optB88-vdW is close kin to rev-vdW-DF2, so their agreement shows little, and RPBE has no dispersion, so it binds large fragments too weakly. A star marks what is adsorbed. Each fragment is alone in its cell on a clean face, where a film that grows is crowded and rough. Energies are electronic, with no zero-point energy unless they say so. The slab is Ir150, with its lowest 100 atoms held, in a cell of 1.61 nm² by 32.5 Å, with a dipole correction. Its k-mesh is 2×2 shifted for structures and 3×3 shifted for energies, which are extrapolated from a Gaussian smearing of 0.2 eV. Each energy had a search for lower electronic states. rev-vdW-DF2's also tested for a magnet, and the other methods have spin only where it found one. Wavenumbers are with the slab held still, so by the reduced mass the stretch of a bond to one of its atoms is too low, by up to about half where that atom is much the lighter. Reactants and products are each at their lowest found, and apart, from runs that aren't among those timed here. For a metal complex that any cycle doses, a whole silane, H2, O2, O3 and N2O, that is only among the forms in which it lands from the gas. Atoms count as bonded within 1.22 times the sum of their covalent radii plus 0.1 Å, and hollows of different stacking aren't told apart.", "search": "The learned potential PET-MAD began 18 scans and 40 guesses with the bonds half made, and refined the lowest, which it also tried at 24 other places. Another learned potential climbed from 32 copies of the lowest tops. DFT tried 4 of the lowest paths, and a lower one may exist. Moves between sites and conformers are taken to be faster than the step. One calculator jumped between all these structures, which is the likely cause of any warning on its trajectory's energy.", "known_errors": ["Against 15 barriers of small molecules on Ru, Rh, Ir and NiAl, derived from measurements (three are those of functionals that match molecular beams, one of them RPBE), the mean absolute error was 0.41 eV (46% of the mean size) in rev-vdW-DF2, 0.50 (55%) in r²SCAN+rVV10, 0.35 (39%) in optB88-vdW and 0.16 (18%) in RPBE. On average rev-vdW-DF2 put the 7 from the gas 0.56 eV (77%) too low, the 5 splittings on the surface 0.29 eV (31%) too low and the 3 recombinations 0.28 eV (22%) too high. In rev-vdW-DF2, 29 differences between them of over 0.2 eV (0.87 on average) were 58% off, and 86% had the right sign. So rev-vdW-DF2 missed our pass mark (0.2 eV and 25%, with differences under 50% off and 85% right in sign). RPBE met it. Trends between faces are barely tested. No measured case had a halogen, a precursor or a large ligand, or was on Mo or a silicide.", "In all 26 whole reactions that were checked against tabulated enthalpies (of metal halides, carbonyls and RuO₄), all four methods put the way from the gaseous precursor to the film too far uphill, by a mean 1.6 to 1.9 eV a molecule (47% to 57% of the mean size). Their spread doesn't show this error, and how it's shared among the steps is unknown.", "A random 162 steps were searched again on PET-MAD alone, about three times as hard and from another seed. In rev-vdW-DF2 its top was over 0.1 eV lower (about 14% of a typical barrier) in 24, and that much higher in 11. Only 10 of the lower ones were converged saddles that lead to the products, and those were at most 0.5 eV lower.", "As a test of the program alone, VASP made r²SCAN+rVV10 single points on the same structures for 1099 steps of smaller fragments without spin. Its barriers differed from our DFT code's by a mean 0.004 eV (0.6% of their mean size), and by at most 0.03."], "outcome": "The top is a saddle that was converged on DFT's forces, with a negative curvature along its mode. DFT relaxations from its two sides gave the structures before and after it. Those could stop at 0.05 eV/Å, so either may be a shelf and no true minimum.", "top_above_the_reactants_eV": {"r²SCAN+rVV10": 1.3, "optB88-vdW": 1.24, "RPBE": 1.36}, "reaction_energy_eV": {"rev-vdW-DF2": -2.55, "r²SCAN+rVV10": -2.86, "optB88-vdW": -2.38, "RPBE": -1.41, "range": "1.45 eV, 63% of their mean size (0.48 eV without RPBE)", "signs": "agree"}, "rates": {"about": "By transition-state theory, at kT/h over the highest in free energy of the top and the two sides, with no tunnelling, diffusion or count of equivalent paths. Where two fragments meet, a constant is per site, and is to be multiplied by both coverages. The adsorbate's atoms vibrate harmonically on a rigid slab, with imaginary modes and those under 50 cm⁻¹ raised to that, which understates the entropy of what is loosely bound.", "°C": [200, 300, 400], "forward": {"rev-vdW-DF2_zero_point_change_to_the_top_eV": -0.12, "rev-vdW-DF2_prefactor_over_the_top_at_300_°C_per_s": "1.1e+13", "log10_rate_constant_per_s": {"rev-vdW-DF2": [1.4, 3.5, 5.0], "r²SCAN+rVV10": [0.4, 2.7, 4.3], "optB88-vdW": [1.0, 3.2, 4.7], "RPBE": [-0.3, 2.1, 3.8], "range": [1.7, 1.4, 1.2], "range_without_RPBE": [1.0, 0.8, 0.7]}}, "backward": {"rev-vdW-DF2_zero_point_change_to_the_top_eV": -0.12, "rev-vdW-DF2_prefactor_over_the_top_at_300_°C_per_s": "8.9e+13", "log10_rate_constant_per_s": {"rev-vdW-DF2": [-24.9, -18.1, -13.3], "r²SCAN+rVV10": [-29.2, -21.6, -16.3], "optB88-vdW": [-23.4, -16.8, -12.2], "RPBE": [-14.4, -9.4, -5.9], "range": [14.8, 12.2, 10.4], "range_without_RPBE": [5.8, 4.8, 4.1]}}}, "in_rev-vdW-DF2": {"apart": {"Ir(CH2CHCH2)3*": "C to 1 Ir (×2)", "O*": "O to 3 Ir", "Ir(CH2CHCH2)2(CH2CCH2)*": "Ir to 3 Ir; C to 1 Ir (×5)", "OH*": "O to 2 Ir"}, "along_the_path": {"before": {"eV_against_the_top_on_the_structures_mesh": -0.69, "parting_C5–H6_Å": 1.11, "forming_H6–O26_Å": 3.16, "bonded": "C to 1 Ir; O to 3 Ir"}, "top": {"eV_against_the_top_on_the_structures_mesh": 0.0, "parting_C5–H6_Å": 1.32, "forming_H6–O26_Å": 1.39, "bonded": "C to 1 Ir (×2); O to 2 Ir"}, "after": {"eV_against_the_top_on_the_structures_mesh": -0.88, "parting_C5–H6_Å": 2.52, "forming_H6–O26_Å": 0.99, "bonded": "C to 1 Ir (×3); O to 2 Ir"}}, "at_the_top": {"bonds_to_the_slab_Å": {"C5–Ir(s)": [2.19], "C7–Ir(s)": [2.13], "O26–Ir(s)": [2.06, 2.07]}, "own_bonds_Å": {"Ir1–C2": 2.2, "Ir1–C5": 2.4, "C2–C5": 1.44, "C5–H6": 1.32, "C5–C7": 1.5, "Ir1–C10": 2.14, "Ir1–C13": 2.15, "C10–C13": 1.44, "Ir1–C15": 2.22, "C13–C15": 1.41, "Ir1–C18": 2.17, "Ir1–C21": 2.14, "C18–C21": 1.42, "Ir1–C23": 2.17, "C21–C23": 1.43}, "bader_charge_e": -0.39, "bader_charges_e": {"Ir1": 0.61, "C2": -0.11, "C5": -0.3, "C7": -0.11, "C10": -0.06, "C13": -0.08, "C15": -0.08, "C18": -0.14, "C21": -0.06, "C23": -0.12, "O26": -0.85}, "work_function_eV": {"clean": 5.75, "with_it": 4.24}, "d_band_centre_of_the_bonded_atoms_when_clean_eV": -2.13, "largest_move_of_a_slab_atom_Å": 0.11, "wavenumbers_cm-1": "1174i 22 34 50 65 86 104 126 152 180 199 216 246 302 333 342 368 370 388 395 402 421 440 456 539 546 584 589 722 735 765 782 800 807 870 899 903 911 919 926 933 952 958 962 985 997 1006 1018 1038 1123 1152 1170 1205 1208 1210 1307 1369 1371 1386 1428 1447 1454 1462 1465 2938 2940 2970 3006 3008 3011 3013 3029 3051 3066 3097 3103 3114 3119", "structure_Å": "Ir1 0.00 0.00 4.24; C2 1.71 0.50 2.95; H3 2.68 0.24 3.40; H4 1.63 1.55 2.66; C5 1.07 -0.51 2.16; H6 -0.24 -0.66 2.03; C7 1.65 -1.89 2.15; H8 2.60 -1.96 2.70; H9 0.95 -2.67 2.49; C10 -0.06 2.09 4.67; H11 0.87 2.64 4.54; H12 -0.54 2.24 5.65; C13 -0.89 1.82 3.53; H14 -0.59 2.12 2.51; C15 -1.96 0.93 3.76; H16 -2.52 0.98 4.69; H17 -2.48 0.50 2.91; C18 1.10 -1.60 5.21; H19 2.19 -1.64 5.12; H20 0.57 -2.51 4.91; C21 0.51 -0.75 6.18; H22 1.12 -0.08 6.80; C23 -0.92 -0.61 6.11; H24 -1.53 -1.49 5.88; H25 -1.40 0.14 6.73; O26 -1.44 -1.24 1.62; Ir(s) 0.75 0.06 0.07; Ir(s) 2.04 -2.34 0.10; Ir(s) -0.76 -2.37 0.04; Ir(s) -2.07 -0.01 0.07"}}, "notes": ["Ir(CH2CHCH2)3* is taken as it lands from the gas, with no full bond from its Ir to the slab. A form with one may be much lower, and may be the one in which it lands on another face.", "Whatever has over nine atoms other than H is in a wider cell than the rest. Each energy is taken against its own cell's clean slab."], "run_times": ["a search for a fragment's poses with the learned potential PET-MAD (175 atoms): 2,022 s on 16 vCPUs (AMD EPYC).", "a search for a step's saddles with the learned potential PET-MAD (176 atoms): 3,687 s on 16 vCPUs (AMD EPYC).", "rev-vdW-DF2 search for a saddle and its ends in our DFT code, with the learned potential PET-MAD choosing the steps, 2 runs (176 atoms): 3,775 to 8,686 s each on 16 vCPUs (AMD EPYC, Intel Xeon).", "rev-vdW-DF2 relaxation of a slab in our DFT code (150 atoms): 177 s on 16 vCPUs (AMD EPYC).", "a run of our DFT code that needed more memory, 2 runs (150 to 176 atoms): 257 to 274 s each on 16 vCPUs (AMD EPYC).", "rev-vdW-DF2 single point on a slab in our DFT code, with a search for lower electronic states, 2 runs (150 to 176 atoms): 917 to 979 s each on 32 vCPUs (AMD EPYC).", "r²SCAN+rVV10 single point on a slab in our DFT code, with a search for lower electronic states, 2 runs (150 to 176 atoms): 796 to 5,024 s each on 16 vCPUs (AMD EPYC, Intel Xeon).", "optB88-vdW single point on a slab in our DFT code, with a search for lower electronic states, 2 runs (150 to 176 atoms): 234 to 327 s each on 16 vCPUs (AMD EPYC).", "RPBE single point on a slab in our DFT code, with a search for lower electronic states, 2 runs (150 to 176 atoms): 158 to 260 s each on 16 vCPUs (AMD EPYC).", "rev-vdW-DF2 single point on a slab in our DFT code, with a search for lower electronic states (150 atoms): 92 s on 16 vCPUs (AMD EPYC).", "searches for saddles and their ends with a learned potential, and not DFT (176 atoms): 23 s on one shared H100.", "rev-vdW-DF2 force constants of an adsorbate by finite differences in our DFT code, 5 runs (176 atoms): 1,689 to 5,933 s each on 16 vCPUs (AMD EPYC, Intel Xeon)."]}